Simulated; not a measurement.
{"conductor": "Cu (fcc)", "grain_boundary": "asymmetric 35.4° boundary (1 -4 1)/(-11 -4 5) (Σ27)", "guest": "O", "series": ["One O atom in each repeat of the asymmetric 35.4° boundary (1 -4 1)/(-11 -4 5) (Σ27) of Cu (fcc)"], "method_of_the_energies": "Plane-wave PAW DFT in our DFT code, at 0 K, without vibrations or spin–orbit coupling. The periodic cell has 230 atoms, and two boundaries about 16 Å apart, which an inversion makes alike. r²SCAN relaxed its atoms (to 0.015 eV/Å, on a coarser mesh, and without the program's test for saddles) and its third vector. The energies are single points on a mesh of 24 k-points in the whole zone, in a single layer along the normal, with a Gaussian smearing of 0.15 eV extrapolated to none, and with the search for lower electronic states on. Those in PBEsol and RPBE are on r²SCAN's structures, scaled evenly to each method's own bulk volume. The plane waves fade out smoothly around 540 eV in r²SCAN, 510 eV in PBEsol and 510 eV in RPBE. The segregation energy is the cost of moving the guest to the boundary from the perfect crystal, so a negative one favours the boundary. In the perfect crystal the guest has the lowest of 3 forms that r²SCAN relaxed, in holes that a learned potential proposed or in an atom's place. That cell is fixed, and has 144 sites and 78 k-points. Any of the host's atoms that are gained or lost count at the bulk's energy. The clean boundary has the same cutoffs and k-points.", "method_of_the_resistance": "Landauer transmission at zero bias between two semi-infinite perfect crystals, from plane-wave PAW DFT in our DFT code, in r²SCAN, PBEsol and LAK (the meta-GGA of Lebeda, Aschebrock and Kümmel), all on one structure. The junction's potential comes from a slab of 332 atoms, with about 15 Å or more of each crystal, k-points that span 38 Å or more, a Gaussian smearing of 0.1 eV and no search for lower electronic states. Each crystal's potential comes from a bulk run of its own. The plane waves fade out smoothly around 540 eV in r²SCAN, 510 eV in PBEsol and 570 eV in LAK. The conductance per area, G, is averaged over the electrons' energies at 300 K, with the atoms at rest, and is summed over 72 inequivalent k-points in r²SCAN, on a fixed mesh of 14×10. With G₁ and G₂ the perfect crystals' ballistic conductances, the specific resistance is 1/G − (1/G₁ + 1/G₂)/2, a formula that takes the arriving electrons' directions to be randomised. 1 fΩ m² is 10⁻¹⁵ Ω m². The junction is one boundary of the periodic cell, cut midway to the next on each side, and not relaxed again. The program's second, refined self-consistent run was left out.", "structure_found_by": "The clean boundary is the lowest that r²SCAN relaxed after a search on learned potentials. The learned potential PET-MAD relaxed one O atom in each of 158 of the boundary's holes, which gave 91 unlike sites that lie within 4 Å of its plane and beside a disturbed atom. This series takes that potential's three lowest, and others spread evenly over its ranks. This one was number 30 from the lowest, and r²SCAN relaxed it, with no annealing. The guests repeat with the cell.", "tests": "For three lone O and C atoms at such boundaries in Ru and Cu, finer meshes at the boundary changed the segregation energy by at most 0.025 eV (2.5%). A finer sum over k-points, with 15 Å of each crystal in place of 11, changed the added resistance by at most 3% of itself. Thicker grains weren't tested with a guest. Without one, grains about 1.7 times as thick changed the resistance by 7% in MoSi2, by 4% in Cu and by under 2% in seven other conductors. On 15 ordered grain boundaries in 11 conductors, 25 Å of each crystal in the slab changed the resistance by at most 0.5%. As a second code, SIESTA with TBtrans repeated 21 of our smaller general boundaries and faults in PBEsol, on the same structures and by the same formula. Of those, 9 had guests, and all were drawn at random. Our DFT code's whole resistance differed from SIESTA's by a median 0.9%, and by at most 19%.", "lab_check": "We found no usable measurement of what a known amount of an impurity adds to a boundary's resistance. On elemental metals' clean boundaries this method missed its lab check, as in earlier studies, since real polycrystals resisted up to several times as much. These energies haven't been compared with measurements.", "geometry": {"chosen": "At random, from the boundaries with unlike planes on the two sides that fit a small periodic cell, are turned by over 15° and lie over 10° from a symmetric one, leaving out those near Σ3 to Σ11. It stands for a general boundary, but isn't a draw from a real film's.", "lower grain": {"plane": "(1 -4 1)", "along_x": "[1 0 -1]"}, "upper grain": {"plane": "(-11 -4 5)", "along_x": "[1 -4 -1]"}, "disorientation_deg": 35.4, "that_smallest_equivalent_rotation's_axis_from_the_boundary's_normal_deg": 18, "sigma": 27, "largest_strain_of_either_grain_in_the_plane_percent": 0.0, "r²SCAN_lattice_constants_A": [3.576, 3.576, 3.576]}, "guests_per_nm2": 1.23, "segregation_energy_eV": {"r²SCAN": -0.84, "PBEsol": -0.83, "RPBE": -0.72}, "resistance": {"r²SCAN": {"specific_resistance_fOhm_m2": 0.32, "conductance_per_fOhm_m2": 0.8305, "perfect_crystal's_ballistic_conductance_per_fOhm_m2": 1.13, "percent_of_channels_reflected": 26.5, "percent_that_must_reflect_for_want_of_a_channel_at_the_same_wavevector_of_this_cell": 3.0, "change_in_the_resistance_on_every_other_k_point_percent": -0.6}, "PBEsol": {"specific_resistance_fOhm_m2": 0.317, "conductance_per_fOhm_m2": 0.8338, "perfect_crystal's_ballistic_conductance_per_fOhm_m2": 1.13, "percent_of_channels_reflected": 26.4, "percent_that_must_reflect_for_want_of_a_channel_at_the_same_wavevector_of_this_cell": 3.0, "change_in_the_resistance_on_every_other_k_point_percent": -0.8}, "LAK": {"specific_resistance_fOhm_m2": 0.326, "conductance_per_fOhm_m2": 0.8253, "perfect_crystal's_ballistic_conductance_per_fOhm_m2": 1.13, "percent_of_channels_reflected": 26.9, "percent_that_must_reflect_for_want_of_a_channel_at_the_same_wavevector_of_this_cell": 3.0, "change_in_the_resistance_on_every_other_k_point_percent": -0.7}}, "its_range_across_methods_as_percent_of_their_mean": 2.7, "resistivity_that_one_such_boundary_across_a_line_every_10_nm_would_add_uOhm_cm": {"r²SCAN": 3.2, "PBEsol": 3.17, "LAK": 3.26}, "the_clean_boundary": {"r²SCAN_energy_J_m2": 1.03, "specific_resistance_fOhm_m2": {"r²SCAN": 0.167, "PBEsol": 0.168, "LAK": 0.171}}, "added_resistance": {"fOhm_m2": {"r²SCAN": 0.153, "PBEsol": 0.149, "LAK": 0.154}, "as_percent_of_the_clean": {"r²SCAN": 91.4, "PBEsol": 89.1, "LAK": 90.2}, "agreement": "Every method has the resistance rise.", "fOhm_m2_on_every_other_k_point": {"r²SCAN": 0.151, "PBEsol": 0.148, "LAK": 0.153}}, "the_boundary": {"about": "In r²SCAN, against the perfect crystal with as many atoms. An atom is disturbed if its dozen or so nearest neighbours lie, as a root mean square, over 0.25 Å from their places on either side. Those counts, the distances and the holes are of the host's atoms alone. A guest's neighbours reach to 1.25 times its shortest bond to another element, allowing for the atoms' sizes.", "guests": [{"height_over_the_boundary's_plane_A": -1.2, "neighbours_A": [["Cu", 1.93], ["Cu", 1.94], ["Cu", 1.96], ["Cu", 2.12], ["Cu", 2.25]], "Voronoi_volume_A3": 9.8, "Bader_charge_e": -1.1}], "the_guest_in_the_bulk": {"sort": "an added atom", "neighbours_A": [["Cu", 1.96], ["Cu", 1.96], ["Cu", 1.97], ["Cu", 1.97], ["Cu", 1.97], ["Cu", 1.97]], "Voronoi_volume_A3": 7.6, "Bader_charge_e": -1.17}, "farthest_that_a_host_atom_moved_A": 0.93, "with_the_guests": {"repeat's_area_A2": 81.4, "excess_volume_A3_per_A2": 0.41, "disturbed_atoms_per_nm2": 46.7, "thickness_of_their_layer_A": 6.0, "change_in_pairs_within_3.05_A_per_nm2": {"Cu–Cu": -23.4}, "shortest_distances_A": {"Cu–Cu": {"here": 2.27, "in_the_bulk": 2.53}}, "roomiest_hole's_distance_to_its_atoms_A": {"here": 2.04, "in_the_bulk": 1.79}}, "clean": {"repeat's_area_A2": 81.4, "excess_volume_A3_per_A2": 0.3, "disturbed_atoms_per_nm2": 46.7, "thickness_of_their_layer_A": 6.3, "change_in_pairs_within_3.05_A_per_nm2": {"Cu–Cu": -11.1}, "shortest_distances_A": {"Cu–Cu": {"here": 2.29, "in_the_bulk": 2.53}}, "roomiest_hole's_distance_to_its_atoms_A": {"here": 1.98, "in_the_bulk": 1.79}}}, "structure": {"repeat_in_the_plane_A": [[7.5851, 0.0, 0.0], [2.5284, 10.727, 0.0]], "lower_crystal": {"fills_the_heights_below_A": -0.211, "vectors_A": [[-2.5284, 0.0, 0.0], [0.0, -10.727, 0.0], [1.2642, -4.1716, 0.4214]], "atoms_A": [["Cu", 3.793, 10.727, 0.0]]}, "atoms_between_A": [["Cu", 6.308, -0.002, -0.002], ["Cu", 3.793, 0.0, 0.0], ["Cu", 1.277, 0.002, 0.002], ["Cu", 7.577, 6.572, 0.436], ["Cu", 5.052, 6.579, 0.455], ["Cu", 2.515, 6.576, 0.456], ["Cu", 6.332, 2.346, 0.795], ["Cu", 1.307, 2.368, 0.845], ["Cu", 3.795, 2.354, 0.847], ["Cu", 7.576, 8.963, 1.294], ["Cu", 2.498, 8.955, 1.298], ["Cu", 5.051, 8.969, 1.309], ["Cu", 6.323, 4.742, 1.608], ["Cu", 3.783, 4.729, 1.627], ["Cu", 1.243, 4.751, 1.639], ["Cu", 7.651, 0.566, 2.088], ["Cu", 5.081, 0.57, 2.135], ["Cu", 2.582, 0.583, 2.191], ["Cu", 6.33, 7.175, 2.526], ["Cu", 3.78, 7.184, 2.536], ["Cu", 8.802, 7.181, 2.54], ["Cu", 7.575, 2.972, 2.862], ["Cu", 5.046, 2.934, 2.915], ["Cu", 2.547, 2.93, 3.058], ["Cu", 3.75, 9.494, 3.45], ["Cu", 6.343, 9.474, 3.463], ["Cu", 8.839, 9.547, 3.512], ["Cu", 5.079, 5.37, 3.608], ["Cu", 2.499, 5.424, 3.619], ["Cu", 7.5, 5.31, 3.774], ["Cu", 6.491, 1.218, 4.097], ["Cu", 1.361, 1.094, 4.313], ["Cu", 3.958, 1.048, 4.375], ["Cu", 2.44, 7.687, 4.655], ["Cu", 5.097, 7.651, 4.673], ["Cu", 7.582, 7.624, 4.737], ["O", 2.469, 3.953, 4.908], ["Cu", 5.871, 3.659, 5.107], ["Cu", 8.246, 3.294, 5.175], ["Cu", 4.989, 9.944, 5.501], ["Cu", 3.907, 5.78, 5.621], ["Cu", 7.64, 9.82, 5.76], ["Cu", 2.492, 10.305, 5.794], ["Cu", 8.896, 5.651, 5.833], ["Cu", 3.646, 2.916, 6.035], ["Cu", 6.45, 5.906, 6.078], ["Cu", 5.725, 1.463, 6.221], ["Cu", 3.606, 8.183, 6.602], ["Cu", 1.425, 1.757, 6.917], ["Cu", 3.606, 0.639, 6.96], ["Cu", 7.02, 3.32, 7.253], ["Cu", 8.26, 7.541, 7.255], ["Cu", 4.888, 4.606, 7.434], ["Cu", 6.099, 8.762, 7.465], ["Cu", 2.814, 6.134, 7.673], ["Cu", 4.097, 10.211, 7.862], ["Cu", 7.054, 0.837, 8.061], ["Cu", 2.698, 3.682, 8.242], ["Cu", 4.86, 2.318, 8.267], ["Cu", 8.228, 5.162, 8.316], ["Cu", 6.151, 6.466, 8.505], ["Cu", 9.58, 9.157, 8.636], ["Cu", 7.464, 10.562, 8.84], ["Cu", 4.138, 7.842, 8.857], ["Cu", 2.752, 1.314, 9.135], ["Cu", 0.679, 2.687, 9.263], ["Cu", 6.192, 4.089, 9.472], ["Cu", 4.078, 5.447, 9.623], ["Cu", 7.429, 8.223, 9.665], ["Cu", 1.912, 6.897, 9.723], ["Cu", 5.388, 9.637, 9.927], ["Cu", 0.703, 0.254, 10.103], ["Cu", 6.17, 1.665, 10.249], ["Cu", 4.03, 3.093, 10.422], ["Cu", 1.915, 4.489, 10.495], ["Cu", 7.421, 5.866, 10.665], ["Cu", 5.366, 7.238, 10.848], ["Cu", 3.22, 8.64, 10.961], ["Cu", 8.69, 9.983, 10.98], ["Cu", 4.073, 0.684, 11.172], ["Cu", 1.939, 2.079, 11.371], ["Cu", 7.434, 3.461, 11.532], ["Cu", 5.326, 4.859, 11.698], ["Cu", 3.204, 6.259, 11.807], ["Cu", 8.668, 7.648, 11.923], ["Cu", 6.603, 9.025, 12.035], ["Cu", 4.501, 10.41, 12.189], ["Cu", 7.426, 1.06, 12.33], ["Cu", 5.32, 2.47, 12.486], ["Cu", 3.192, 3.874, 12.636], ["Cu", 8.681, 5.258, 12.775], ["Cu", 6.587, 6.642, 12.941], ["Cu", 4.482, 8.035, 13.063], ["Cu", 2.364, 9.421, 13.17], ["Cu", 5.321, 0.076, 13.284], ["Cu", 3.219, 1.47, 13.449], ["Cu", 1.103, 2.859, 13.62], ["Cu", 6.584, 4.254, 13.777], ["Cu", 4.468, 5.654, 13.915], ["Cu", 2.357, 7.044, 14.043], ["Cu", 7.843, 8.43, 14.175], ["Cu", 5.749, 9.812, 14.301], ["Cu", 1.112, 0.47, 14.434], ["Cu", 6.583, 1.86, 14.582], ["Cu", 4.472, 3.26, 14.727], ["Cu", 2.36, 4.656, 14.883], ["Cu", 7.842, 6.044, 15.038], ["Cu", 5.736, 7.434, 15.175], ["Cu", 3.631, 8.822, 15.298], ["Cu", 9.111, 10.207, 15.419], ["Cu", 4.479, 0.868, 15.554], ["Cu", 2.373, 2.26, 15.705], ["Cu", 7.846, 3.652, 15.866], ["Cu", 5.735, 5.048, 16.014], ["Cu", 3.623, 6.444, 16.156], ["Cu", 9.103, 7.832, 16.294], ["Cu", 7.001, 9.216, 16.422]], "upper_crystal": {"fills_the_heights_above_A": 16.492, "vectors_A": [[7.5851, 0.0, 0.0], [2.5284, 10.727, 0.0], [-2.107, 1.3905, 0.1405]], "atoms_A": [["Cu", 4.473, -1.511, 16.421]]}}, "run_times": ["relaxations of the guest in the boundary's holes, on the learned potential PET-MAD (230 atoms): 1,070 s on 32 vCPUs (AMD EPYC).", "r²SCAN relaxation of the boundary with its guest, in our DFT code (230 atoms): 14 s on one H200.", "r²SCAN single points of the grains' perfect crystals, in our DFT code, 2 runs (1 atoms): 10 to 14 s each on one H200.", "r²SCAN relaxation of the clean boundary, in our DFT code (228 atoms): 11 s on one H200.", "relaxations of the guest in the perfect crystal's holes, on the learned potential PET-MAD (145 atoms): 118 s on 16 vCPUs (AMD EPYC).", "r²SCAN relaxation of the guest in the perfect crystal, in our DFT code, 3 runs (144 to 145 atoms): 145 to 305 s each on 16 vCPUs (AMD EPYC).", "r²SCAN single point of the perfect supercell, in our DFT code (144 atoms): 45 s on 16 vCPUs (AMD EPYC).", "r²SCAN single point of the guest in the perfect crystal, in our DFT code (145 atoms): 108 s on one H200.", "r²SCAN single point of the perfect supercell, in our DFT code (144 atoms): 127 s on one H200.", "PBEsol relaxation of the bulk, in our DFT code (1 atoms): 6 s on 16 vCPUs (AMD EPYC).", "PBEsol single point of the guest in the perfect crystal, in our DFT code (145 atoms): 56 s on one H200.", "PBEsol single point of the perfect supercell, in our DFT code (144 atoms): 35 s on one H200.", "RPBE relaxation of the bulk, in our DFT code (1 atoms): 6 s on 16 vCPUs (AMD EPYC).", "RPBE single point of the guest in the perfect crystal, in our DFT code (145 atoms): 69 s on one H200.", "RPBE single point of the perfect supercell, in our DFT code (144 atoms): 41 s on one H200.", "r²SCAN single point of the bicrystal with its guests, in our DFT code (230 atoms): 115 s on one H200.", "PBEsol single point of the bicrystal with its guests, in our DFT code (230 atoms): 41 s on one H200.", "PBEsol single points of the grains' perfect crystals, in our DFT code (1 atoms): 10 s on one H200.", "RPBE single point of the bicrystal with its guests, in our DFT code (230 atoms): 49 s on one H200.", "RPBE single points of the grains' perfect crystals, in our DFT code (1 atoms): 10 s on one H200.", "r²SCAN single point of the bicrystal, in our DFT code (228 atoms): 74 s on one H200.", "PBEsol single point of the bicrystal, in our DFT code (228 atoms): 44 s on one H200.", "RPBE single point of the bicrystal, in our DFT code (228 atoms): 41 s on one H200.", "r²SCAN transmission in our DFT code, 2 runs (331 to 332 atoms): 185 to 204 s each on one H200.", "PBEsol transmission in our DFT code, 2 runs (331 to 332 atoms): 165 to 170 s each on one H200.", "LAK transmission in our DFT code, 2 runs (331 to 332 atoms): 230 to 288 s each on one H200.", "r²SCAN relaxation of the boundary with its guests taken out again, in our DFT code (228 atoms): 33 s on one H200."]}